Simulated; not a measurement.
{"material": "amorphous Al₅₁Hf₂₆Si₂₃ oxynitride with 30% N", "family": "amorphous high-κ oxides", "design": {"base": "Al", "second": "Si", "second_percent": 23, "third": "Hf", "third_percent": 26, "fourth": null, "fourth_percent": 0, "nitrogen": 30}, "nominal_atomic_percent": {"Al": 20.26, "Hf": 10.33, "N": 18.08, "O": 42.19, "Si": 9.14}, "method": "One cell of this glass, which learned potentials quenched from the melt and DFT then relaxed. One cell's values scatter about the glass's. Springs kept the hot anions from pairing. So fast a quench leaves more disorder than a real glass has, and the composition may really crystallise or unmix. VASP then calculated the cells in r²SCAN+rVV10 at one k-point, without spin. A cell counts as relaxed if no force is over 0.15 eV/Å. A learned potential proposes how the ions follow a strain or a field, and directions in which it slides are pinned. That can leave one cell's modulus a fifth too high. The moduli are Voigt's averages, an upper bound. Neighbours are counted within 1.32 times the cation's usual distance to its three nearest anions, and their means are over the cations. The mean bond length averages each kind of bond's median. The formation energy is from the elements' crystals and molecules, whose runs had their own cutoff and k-meshes, with no correction. The electrons' responses are plain r²SCAN's. The spectrum is of independent electrons on a finer mesh, with the empty bands raised by HSE06's shift. Tauc's line is fitted where α is 30,000 to 200,000 per cm, and no gap is given where it ends well below the cells' lowest transitions. The index is at 633 nm, from ε∞ in a finite field, with that spectrum's dispersion.", "check_against_measurements": {"summary": "Against measurements on dense films and bulk glasses of oxides and oxynitrides, this method's mean error, and its root-mean-square error in a change, were: density 1% low and 5% (45 cases); Young's modulus 18% low and 21% (29 cases); index 1% high and 3% (34 cases); dielectric constant κ 3% low and 37% (76 cases); Tauc gap 13% low and 23% (31 cases, and 1 with no value). Over amorphous materials of all sorts, they were 1% high and 2% for 50 bond lengths, and 1% high and 13% for 53 coordination numbers. No formation energy or thermal conductivity was compared.", "properties": {"density": {"bar": "met", "least_change_taken_as_resolved": "12%"}, "Young's modulus": {"bar": "missed, with an error in a change of 21% (23% among films), against a bar of 11% and 64% for predicting no change", "least_change_taken_as_resolved": "26%"}, "refractive index": {"bar": "missed, with an error in a change of 4.1% among films, against a bar of 3.5% and 19% for predicting no change", "least_change_taken_as_resolved": "7%"}, "dielectric constant κ": {"bar": "missed, with an error in a change of 37% (45% among films), against a bar of 15% and 90% for predicting no change", "least_change_taken_as_resolved": "57%"}, "Tauc gap": {"bar": "missed, with an error in a change of 23%, against a bar of 9% and 39% for predicting no change", "least_change_taken_as_resolved": "26%"}, "mean bond length": {"bar": "missed, with an error in a change of 2.7% among films, against a bar of 2% and 22% for predicting no change", "least_change_taken_as_resolved": "4%"}, "mean coordination number": {"bar": "missed, with an error in a change of 13% (15% among films), against a bar of 10% and 69% for predicting no change", "least_change_taken_as_resolved": "17%"}}}, "atoms_in_the_cell": {"Al": 20, "Hf": 10, "N": 18, "O": 41, "Si": 9}, "density_g_per_cm3": 5.054, "youngs_modulus_gpa": 165.866, "mean_coordination": 4.615, "mean_bond_length_angstrom": 1.906, "formation_energy_ev_per_atom": -2.649, "bulk_modulus_gpa": 129.825, "shear_modulus_gpa": 64.436, "failures": [], "structure_from_the_learned_potential": {"cubic_cell_side_angstrom": 10.468, "positions_angstrom": {"Al": [[6.822, 2.774, 0.298], [5.196, 7.588, 2.763], [3.526, 4.058, 6.061], [5.356, 3.012, 2.849], [7.265, 10.121, 4.239], [0.561, 6.113, 9.85], [5.484, 2.7, 8.148], [7.732, 6.94, 4.341], [8.353, 0.359, 1.54], [7.995, 5.298, 9.203], [9.68, 0.141, 9.383], [4.45, 9.684, 4.867], [3.559, 0.328, 7.564], [2.787, 3.029, 9.248], [5.234, 0.19, 1.896], [5.1, 1.956, 5.492], [8.109, 1.523, 7.011], [0.08, 7.882, 5.235], [9.234, 2.07, 4.31], [2.952, 2.547, 1.24]], "Hf": [[10.192, 5.2, 3.683], [3.754, 8.273, 10.223], [7.329, 4.567, 6.161], [8.428, 9.131, 6.923], [1.962, 1.568, 4.098], [8.156, 7.227, 0.979], [9.724, 3.575, 0.945], [6.358, 10.018, 9.373], [5.474, 6.99, 7.288], [4.854, 5.308, 0.147]], "N": [[1.611, 5.633, 2.62], [3.41, 3.951, 0.212], [1.128, 6.127, 8.095], [3.678, 5.951, 6.459], [4.025, 6.91, 1.384], [6.59, 3.831, 1.817], [8.995, 5.403, 1.801], [5.494, 3.465, 6.476], [5.674, 9.518, 3.379], [1.431, 0.591, 2.158], [3.985, 6.516, 8.996], [9.615, 0.658, 7.631], [6.841, 6.749, 2.661], [7.996, 4.969, 4.227], [9.652, 1.302, 0.503], [6.667, 0.849, 0.7], [2.94, 10.233, 4.081], [0.294, 1.527, 5.175]], "O": [[8.521, 9.094, 1.45], [5.953, 1.867, 4.018], [3.987, 7.122, 3.944], [0.595, 4.422, 10.362], [6.688, 5.54, 7.951], [1.888, 0.294, 7.1], [1.736, 7.15, 0.23], [6.553, 8.642, 7.671], [10.292, 9.496, 5.816], [9.866, 3.179, 3.055], [9.294, 6.545, 9.789], [8.263, 3.642, 10.041], [2.797, 4.082, 7.815], [8.387, 0.747, 3.323], [3.68, 9.752, 1.372], [3.398, 2.379, 5.329], [4.29, 4.369, 3.2], [6.837, 6.088, 10.392], [6.494, 6.448, 5.633], [1.811, 8.3, 2.48], [1.725, 7.519, 5.321], [0.765, 9.995, 10.002], [7.811, 8.589, 4.982], [5.763, 3.569, 9.603], [3.913, 1.871, 8.421], [4.382, 1.788, 1.934], [7.54, 0.268, 5.923], [1.901, 1.859, 10.377], [4.251, 9.733, 8.816], [5.737, 8.612, 0.13], [2.13, 3.086, 2.686], [9.003, 4.889, 7.685], [10.449, 5.206, 5.654], [8.312, 9.513, 9.127], [9.55, 7.323, 6.748], [4.779, 0.378, 6.225], [8.32, 2.758, 5.786], [9.606, 7.158, 3.944], [4.185, 8.39, 6.086], [6.797, 1.472, 8.241], [2.257, 4.473, 4.857]], "Si": [[2.784, 5.785, 7.931], [2.298, 6.9, 1.788], [2.683, 4.535, 3.325], [10.23, 5.824, 7.108], [3.267, 7.194, 5.364], [2.451, 9.774, 2.548], [7.461, 5.076, 2.597], [0.407, 0.448, 6.46], [0.839, 0.741, 0.613]]}}, "structure_relaxed_by_dft": {"cubic_cell_side_angstrom": 10.462, "positions_angstrom": {"Al": [[6.834, 2.732, 0.258], [5.176, 7.628, 2.788], [3.589, 4.103, 6.119], [5.321, 3.026, 2.798], [7.297, 10.063, 4.254], [0.512, 6.167, 9.834], [5.474, 2.689, 8.174], [7.693, 6.906, 4.337], [8.332, 0.348, 1.555], [7.97, 5.265, 9.198], [9.657, 0.103, 9.383], [4.438, 9.663, 4.881], [3.569, 0.291, 7.567], [2.801, 3.004, 9.243], [5.247, 0.208, 1.914], [5.071, 1.978, 5.497], [8.104, 1.494, 7.011], [0.079, 7.875, 5.215], [9.219, 2.072, 4.306], [2.833, 2.422, 1.28]], "Hf": [[10.167, 5.213, 3.646], [3.805, 8.172, 10.199], [7.334, 4.551, 6.161], [8.434, 9.084, 6.93], [1.985, 1.602, 4.124], [8.002, 7.267, 0.893], [9.722, 3.589, 0.918], [6.352, 9.982, 9.361], [5.482, 6.956, 7.346], [4.871, 5.13, 0.536]], "N": [[1.567, 5.697, 2.591], [3.388, 3.853, 0.26], [1.127, 6.137, 8.093], [3.701, 5.985, 6.54], [3.977, 6.958, 1.445], [6.567, 3.834, 1.763], [8.954, 5.401, 1.749], [5.48, 3.473, 6.502], [5.685, 9.526, 3.404], [1.601, 0.736, 2.046], [4.009, 6.465, 9.054], [9.61, 0.625, 7.632], [6.793, 6.73, 2.635], [7.984, 4.958, 4.207], [9.624, 1.272, 0.512], [6.659, 0.84, 0.709], [2.952, 10.263, 4.057], [0.292, 1.515, 5.166]], "O": [[8.478, 9.08, 1.487], [5.934, 1.997, 4.032], [4.01, 7.165, 4.003], [0.574, 4.486, 10.356], [6.712, 5.498, 7.931], [1.9, 0.265, 7.077], [1.721, 7.192, 0.201], [6.556, 8.628, 7.669], [10.28, 9.479, 5.808], [9.844, 3.175, 3.036], [9.223, 6.566, 9.768], [8.268, 3.607, 10.002], [2.787, 4.081, 7.832], [8.371, 0.743, 3.338], [3.752, 9.733, 1.362], [3.364, 2.428, 5.36], [4.307, 4.513, 2.799], [6.755, 5.996, 10.37], [6.478, 6.418, 5.645], [1.754, 8.403, 2.433], [1.72, 7.508, 5.337], [0.749, 9.957, 9.998], [7.814, 8.54, 4.993], [5.727, 3.547, 9.633], [3.912, 1.842, 8.411], [4.346, 1.773, 1.975], [7.549, 0.235, 5.923], [1.789, 1.902, 10.27], [4.283, 9.714, 8.84], [5.84, 8.523, 0.131], [2.136, 3.149, 2.747], [9.019, 4.859, 7.663], [0.067, 5.134, 5.616], [8.31, 9.46, 9.131], [9.551, 7.267, 6.7], [4.768, 0.396, 6.21], [8.311, 2.735, 5.786], [9.59, 7.133, 3.946], [4.159, 8.412, 6.143], [6.796, 1.456, 8.247], [2.561, 4.667, 4.792]], "Si": [[2.797, 5.784, 8.0], [2.244, 6.984, 1.775], [2.717, 4.637, 3.22], [10.26, 5.775, 7.072], [3.264, 7.186, 5.416], [2.507, 9.83, 2.499], [7.459, 5.071, 2.573], [0.408, 0.43, 6.457], [0.823, 0.752, 0.564]]}}, "run_times": ["melt and quench on the learned potential PET-MAD-S 1.6 (with VASP's single points, to correct its pressure), 6 runs (96 to 101 atoms): 5,581 to 11,762 s each on 4 vCPUs (AMD EPYC).", "r²SCAN+rVV10 relaxation in VASP, 6 runs (96 to 101 atoms): 353 to 1,009 s each on 16 vCPUs (AMD EPYC).", "r²SCAN response to a field in VASP, 4 runs (98 to 101 atoms): 627 to 1,714 s each on 16 vCPUs (AMD EPYC, Intel Xeon).", "r²SCAN+rVV10 force constants in VASP, 4 runs (98 to 101 atoms): 381 to 1,516 s each on 16 vCPUs (AMD EPYC, Intel Xeon).", "r²SCAN+rVV10 elastic constants in VASP, 6 runs (96 to 101 atoms): 747 to 1,277 s each on 16 vCPUs (AMD EPYC).", "HSE06 levels in VASP, 4 runs (98 to 101 atoms): 144 to 280 s each on 16 vCPUs (AMD EPYC).", "r²SCAN optical spectrum in VASP, 4 runs (98 to 101 atoms): 583 to 911 s each on 16 vCPUs (AMD EPYC)."]}